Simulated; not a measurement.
{"formula": "SrRuO3", "space_group": "Pm-3m", "property": "core-level binding energy in X-ray photoemission", "of": {"line": "Ru 3d5/2"}, "method": {"name": "HSE06 without the valence electrons' spin–orbit coupling, with a core electron lifted to the Fermi level on one atom in a supercell of 40 atoms, and the valence electrons relaxed (ΔSCF)", "program": "dft", "known_error": "In our tests without moments, this calculation in HSE06 put 15 measured lines of elements past Ti too low by 0.4 to 2.8 eV, so only differences between one element's crystals should be set against measurements."}, "notes": ["The spins were started in the crystal's ferromagnetic order. The calculated moment on Ru, if it is real, would split the line into a multiplet. The hole's spin is lined up with it in the cheaper way, and only that one energy is given. Whether the hole leaves its atom in the same spin state isn't checked.", "The energies are the calculation's own, with no measured line to set their scale. In the supercell, the DFT code's search for a lower state of the electrons was off. Satellites, vibrations and surfaces are left out.", "The remaining notes are on the crystal's structure and ground state.", "A real form can lie above another if it is made at high pressure or temperature. DFT can also misrank two forms, as r²SCAN puts rutile above anatase, and hcp Co above bcc.", "Without a U, r²SCAN can turn an insulating oxide or halide with moments into a metal.", "r²SCAN can give a metal moments that are too large, or that the real one lacks, and can choose the wrong order."], "caution": "Some of these results are doubtful; see the notes after them.", "structure": {"cell": {"a": 3.938}, "sites": [["Sr", "1a", 0, 0, 0], ["Ru", "1b", 0.5, 0.5, 0.5], ["O", "3c", 0, 0.5, 0.5]], "relaxed_in": "r²SCAN", "starting_structure": "a calculated one from the Materials Project"}, "values": {"binding_energy_from_the_fermi_level_eV": 279.12, "counted_from": "the Fermi level"}, "ground_state": {"method": "r²SCAN", "program": "dft", "energy_above_hull_meV_per_atom": 26, "magnetic_order": "ferromagnetic"}, "notes_on_the_results": {"notes": ["A magnetic oxide or halide that has no gap here may be a false metal, whose orbitals can rearrange throughout the supercell once the hole lowers the symmetry, and so make the hole too cheap. A cell of 20 atoms gives the same cost within 0.3 eV, which shows no sign of such a rearrangement. It doesn't tell whether the real crystal has a gap.", "The remaining notes are on the crystal's structure and ground state.", "The crystal lies 26 meV per atom above another structure of this formula, one from the Materials Project in space group Pnma.", "The ground state leaves out spin–orbit coupling, which is strong on Ru, and can change or remove the moments, and with them the order and any gap."]}, "run_times": {"this_property": ["HSE06 single point (5 atoms, 432 k-points, spin-polarised): 28 s on 16 vCPUs (Intel Xeon).", "HSE06 ΔSCF core-level binding energy from a ground state and a core-hole run, 2 runs (spin-polarised): 2.7 min (20 atoms, 5×5×5 k-mesh) and 15 min (40 atoms, 54 k-points) on 16 vCPUs (AMD EPYC).", "r²SCAN single point, 2 runs (5 atoms, spin-polarised): 7 s (432 k-points) and 9 s (500 k-points) on 4 vCPUs (Intel Xeon).", "r²SCAN ΔSCF core-level binding energy from a ground state and a core-hole run (40 atoms, 54 k-points, spin-polarised): 50 s on 16 vCPUs (AMD EPYC).", "Together these used 5.0 vCPU-hours."]}}